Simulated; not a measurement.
{"reaction": "GeCl3(OSiH3) → GeCl3 + OSiH3", "what": "Loss of OSiH3 from trichloro(siloxy)germane as a radical, in the gas", "ligands": {"OSiH3": "siloxo"}, "about": "Each species is calculated as one uncharged molecule in vacuum, in its lowest form found, whatever its form in a real solid, liquid or vapour. Molecules are chosen to fill series, and some have never been made.", "series": ["Loss of OSiH3 from MCl3(OSiH3) as a radical, in the gas", "Loss of X from GeCl3X as a radical, in the gas"], "method": {"program": "Our DFT code, in Gaussian basis sets, with all electrons and scalar relativity (X2C).", "structures": "Shapes, conformers and spins were searched with the learned potential OrbMol-v2. The lowest few of each spin were then relaxed in PBE0-D3(BJ), which also gave the harmonic vibrations. That used x2c-TZVPPall on C and H, and the energies' basis on other atoms.", "energies": "Single points on those structures, each with a search for lower electronic states, in x2c-TZVPPall (quadruple zeta from K on) with added diffuse functions, and with no counterpoise correction. Open shells are unrestricted, and so is a singlet where that lowers it. Each species has the spin that is lowest in ωB97M-V, which is the main method. ωB97M(2) is a double hybrid.", "CCSD(T)": "On restricted Hartree–Fock orbitals, in x2c-TZVPPall, plus MP2's change on going to x2c-QZVPPall with added diffuse functions. Hf to Hg instead have cc-pwCVTZ-PP and cc-pwCVQZ-PP, with core potentials. The valence is correlated, with any shells just under it, and the rest is frozen. It isn't extrapolated to a complete basis.", "ωB97M-V in PySCF": "A repeat in a second code, PySCF, on the same structures, in def2-TZVPPD, which has core potentials beyond Kr and otherwise no relativity.", "thermal_terms": "An ideal gas at 1 bar, of rigid rotors with PBE0-D3(BJ)'s unscaled harmonic vibrations. The entropy of modes under about 100 cm⁻¹ is damped by Grimme's formula. Only one conformer counts, so entropies and free energies of floppy molecules are rough. All the methods share these terms, and the spin–orbit shift.", "charges_and_bond_orders": "Intrinsic charges and spin populations come from our DFT code's own form of intrinsic atomic orbitals, and bond orders are Wiberg–Mayer indices in similar orbitals.", "spin_orbit_coupling": "Only degenerate radicals' first-order lowering is counted, from their PBE0 orbitals, or for a free atom from our DFT code's built-in PBE atom."}, "check_against_measurements": "This reaction counts as unchecked, as the check had too few cases like it. On 36 measured main-group bond enthalpies (nearly all to H, halogens or alkyls, and none of them to Ga or In), ωB97M-V is off by a mean of 10 kJ/mol (3.1%), and passes the marks that were set beforehand.", "check_of_the_search": "Of 139 random reactions that were searched again, with 2.5 times the effort and other random starts, 0 of 263 species and 2 of 32 saddles came out over 4 kJ/mol lower. The largest fall in a barrier was 41 kJ/mol (13%). The reaction enthalpies moved by a mean of 0.1 kJ/mol (0.04%). That leaves out 1 whose repeat hadn't ended.", "products_less_reactants": {"enthalpy_at_298_K_kJ_per_mol": {"ωB97M-V": 415.5, "PBE0-D3(BJ)": 400.4, "r²SCAN-D4": 392.6, "ωB97M(2)": 433.2, "CCSD(T)": 437.0, "ωB97M-V in PySCF": 428.4}, "agreement": "The 6 values agree on its sign. They span 44 kJ/mol, or 11% of ωB97M-V's.", "its_parts_kJ_per_mol": {"ωB97M-V electronic energy": 426.8, "spin–orbit shift": -0.7, "PBE0-D3(BJ) zero-point energy": -11.9, "heating to 298 K": 1.4}, "PBE0-D3(BJ)_entropy_at_298_K_J_per_mol_K": 164, "ωB97M-V_Gibbs_energy_at_1_bar_kJ_per_mol": {"298 K": 366, "500 K": 331, "700 K": 295}, "D3(BJ)_dispersion's_part_of_PBE0's_value_kJ_per_mol": 10.8}, "the_broken_bond_in_PBE0-D3(BJ)": {"ligand": "OSiH3", "distances_Å": {"Ge–O": 1.728}, "bond_order": 0.8, "relaxed_force_constant_N_per_m": 439, "ligand's_intrinsic_charge_e": -0.4, "ligand's_Bader_charge_e": -0.61, "electronic_energy_to_part_the_unrelaxed_fragments_kJ_per_mol": 415, "their_relaxation_afterwards_kJ_per_mol": {"the rest": -3, "the ligand": -2}}, "ceilings_on_the_rate": {"method": "A rough ceiling, as no path was searched: the equilibrium constant, times the rate at which the two products would rejoin if every collision of hard spheres 5 Å across did so, and at most kT/h. A barrier to rejoining, a change of spin or the need to line up makes the real rate lower, perhaps by powers of ten. It's the forward rate alone, in the high-pressure limit, so a small molecule at a reactor's pressure can be far slower, and a surface far faster. The rates aren't checked against measurements, and an error of 10 kJ/mol changes one 8-fold at 300 °C. The methods share their entropies, whose error can be tenfold too, and isn't in the spread.", "200 °C": {"log10_of_the_rate_per_s": {"ωB97M-V": -27.2, "PBE0-D3(BJ)": -25.6, "r²SCAN-D4": -24.7, "ωB97M(2)": -29.2, "CCSD(T)": -29.6}, "spread_across_methods_in_powers_of_ten": 4.9, "in_ωB97M-V": {"set_by": "the products' parting", "ΔH_kJ_per_mol": 414, "log10_of_the_prefactor_of_exp(−ΔH/RT)_per_s": 18.5}}, "300 °C": {"log10_of_the_rate_per_s": {"ωB97M-V": -19.2, "PBE0-D3(BJ)": -17.8, "r²SCAN-D4": -17.1, "ωB97M(2)": -20.8, "CCSD(T)": -21.2}, "spread_across_methods_in_powers_of_ten": 4.1, "in_ωB97M-V": {"set_by": "the products' parting", "ΔH_kJ_per_mol": 413, "log10_of_the_prefactor_of_exp(−ΔH/RT)_per_s": 18.4}}, "400 °C": {"log10_of_the_rate_per_s": {"ωB97M-V": -13.6, "PBE0-D3(BJ)": -12.4, "r²SCAN-D4": -11.8, "ωB97M(2)": -14.9, "CCSD(T)": -15.2}, "spread_across_methods_in_powers_of_ten": 3.5, "in_ωB97M-V": {"set_by": "the products' parting", "ΔH_kJ_per_mol": 412, "log10_of_the_prefactor_of_exp(−ΔH/RT)_per_s": 18.4}}}, "species": [{"species": "GeCl3(OSiH3)", "name": "trichloro(siloxy)germane", "formula": "H3Cl3GeOSi", "spin": "singlet", "starts_relaxed": {"by the learned potential": 16, "by DFT, until clearly higher": 2}, "in_PBE0-D3(BJ)": {"bonds_to_the_centre": [{"ligand": "Cl", "count": 3, "distances_Å": {"Ge–Cl": 2.116}, "bond_order": 0.89, "relaxed_force_constant_N_per_m": 269, "ligand's_intrinsic_charge_e": -0.27}, {"ligand": "OSiH3", "count": 1, "distances_Å": {"Ge–O": 1.728}, "bond_order": 0.8, "relaxed_force_constant_N_per_m": 439, "ligand's_intrinsic_charge_e": -0.4}], "angles_degrees": {"Cl–Ge–Cl": [109, 110], "Cl–Ge–O": [108, 110]}, "centre's_charge_e": {"intrinsic": 1.21, "Bader": 2.15}, "dipole_moment_D": 0.97, "highest_filled_level_eV": -9.32, "orbital_gap_eV": 7.28, "zero_point_energy_kJ_per_mol": 89.1, "entropy_at_298_K_J_per_mol_K": 423, "strongest_harmonic_infrared_bands_[cm⁻¹,km/mol]": [[953, 269], [957, 443], [1009, 132], [2237, 94], [2254, 105]], "atoms_Å": "Ge 0.000 0.000 0.000; Cl -0.897 1.646 -0.982; Cl 0.478 0.554 1.990; Cl 1.740 -0.591 -1.031; Si -2.426 -1.711 0.918; O -1.090 -1.340 0.011; H -3.114 -2.815 0.215; H -2.013 -2.139 2.276; H -3.314 -0.527 1.022"}}, {"species": "GeCl3", "name": "germanium trichloride", "formula": "Cl3Ge", "spin": "doublet", "⟨S²⟩_in_ωB97M-V": 0.754, "starts_relaxed": {"by the learned potential": 16, "by DFT, until clearly higher": 3}, "in_PBE0-D3(BJ)": {"bonds_to_the_centre": [{"ligand": "Cl", "count": 3, "distances_Å": {"Ge–Cl": 2.149}, "bond_order": 0.96, "relaxed_force_constant_N_per_m": 230, "ligand's_intrinsic_charge_e": -0.26}], "angles_degrees": {"Cl–Ge–Cl": [109]}, "centre's_charge_e": {"intrinsic": 0.78, "Bader": 1.49}, "centre's_intrinsic_spin_population": 0.59, "dipole_moment_D": 1.15, "highest_filled_level_eV": -7.64, "orbital_gap_eV": 2.95, "zero_point_energy_kJ_per_mol": 9.8, "entropy_at_298_K_J_per_mol_K": 336, "strongest_harmonic_infrared_bands_[cm⁻¹,km/mol]": [[128, 3], [162, 4], [379, 9], [418, 183]], "atoms_Å": "Ge 0.000 0.000 0.000; Cl 1.586 -1.138 -0.899; Cl 0.638 2.044 0.179; Cl -0.378 -0.783 1.965"}}, {"species": "OSiH3", "name": "siloxyl radical", "formula": "H3OSi", "smiles": "[O][SiH3]", "spin": "doublet", "⟨S²⟩_in_ωB97M-V": 0.754}], "run_times": ["search over shapes, conformers and spins, with the learned potential OrbMol-v2, 3 runs (4 to 9 atoms): 13 to 25 s each on 4 vCPUs (AMD EPYC).", "PBE0-D3(BJ) relaxations and vibrations, in our DFT code, 3 runs (4 to 9 atoms): 57 to 390 s each on 4 vCPUs (AMD EPYC).", "single points in four functionals, with PBE0's charges and bond orders, in our DFT code, 3 runs (4 to 9 atoms): 24 to 71 s each on 4 vCPUs (AMD EPYC).", "CCSD(T) in a triple-zeta basis, and MP2 in a quadruple-zeta one, in our DFT code (9 atoms): 59 s on 16 vCPUs (AMD EPYC).", "CCSD(T) in a triple-zeta basis, and MP2 in a quadruple-zeta one, in our DFT code (4 atoms): 48 s on 8 vCPUs (AMD EPYC).", "CCSD(T) in a triple-zeta basis, and MP2 in a quadruple-zeta one, in our DFT code (5 atoms): 19 s on 4 vCPUs (AMD EPYC).", "PBE0-D3(BJ) single points of the two unrelaxed fragments, in our DFT code (4 atoms): 11 s on 4 vCPUs (AMD EPYC)."]}